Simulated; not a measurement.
{"formula": "ZnInGaO4", "crystal": "ordered InGaZnO4", "space_group": "R3m", "property": "how much a point defect lowers the lattice thermal conductivity", "of": {"defect": "S on O's site", "site": "3a (0, 0, 0.3548)", "charge": 0, "unpaired_electrons": 0, "guest's_distance_from_that_site_in_r²SCAN_Å": 0.21, "masses_amu": {"S": 32.1, "O": 16.0}, "1e20_per_cm3_as_percent_of_the_atoms": 0.12}, "series": ["Defects on O's site in ordered InGaZnO4, at a charge of 0, as scatterers of heat", "S on O's site in ordered InGaZnO4, at each charge, as a scatterer of heat", "S on O's site in different crystals, at a charge of 0, as a scatterer of heat"], "method": {"programs": "VASP 6.6.1 for the forces, phono3py 4.13 for three-phonon scattering and the Boltzmann equation, FourPhonon 1.3 for four-phonon scattering, and our own scripts for the sum over the three lowest branches, isotope scattering (by Tamura's formula), relaxations, force constants and T-matrix", "steps": ["The defect's spin and starting structure were taken from a separate search of ours in VASP, among several structures. By that search's energies in r²SCAN, set against HSE06's band edges, this is its stable charge for Fermi levels from 1.01 to 3.03 eV above the valence-band top, in a gap of 3.03 eV.", "It was relaxed in r²SCAN in supercells of 63 and 175 sites, and from r²SCAN's structure in HSE06 and in PBEsol in 63, each at that method's own lattice constants. Its distances and stretching constants are given for the large supercell in r²SCAN, and for the small one in the other two.", "In each of those, force constants were calculated for the guest and its first neighbours, and for any far-moved or spin-bearing atoms and their neighbours, by moves of ±0.02 Å, with symmetry used for equivalent atoms. In r²SCAN's small supercell that was done for the nearest 17 atoms, out to about the second neighbours, and every method takes the outer ones' part from there. HSE06 and PBEsol take the change from the small supercell to the large one from r²SCAN. Further out, to about 9 Å, the change in the force constants comes from the defect's strain and the pure crystal's third-order constants.", "Each phonon's rate of scattering is the T-matrix's, which holds to all orders for one defect in an endless crystal (after Mingo and others, 2010). It's averaged over the defect's orientations, multiplied by the concentration, and added to the phonon's other rates. A rate that is given for a frequency is a weighted mean over the phonons within about 12% of it, each scaled to it as the fourth power (or within about 20% and as the square, for the pure crystal's). So near a sharp resonance it can be far from the rate at that very frequency. Mass and bonds interfere, so their separate parts don't add up to the whole. A resonance here is a frequency at which one scattering channel's phase shift rises through an odd multiple of π/2, where that channel scatters as strongly as it can. It may be sharp or very broad, and is counted only if the shift goes on by at least 0.1π before it falls back. The shifts are found with the crystal's spectrum smoothed over about 0.2% of its highest frequency, so a resonance that needs a sharper feature of that spectrum, such as a flat band's edge, isn't counted. In 200 tests on coarser grids of frequencies and wavevectors, 96% gave the same result within 3%. In the others the lowest resonance moved by up to 60%, or was found on only one grid.", "The pure crystal was relaxed in each method, at 0 K and with no thermal expansion. HSE06's was relaxed in r²SCAN with the hybrid's change in the forces and stress added, as found in a supercell of 63 atoms.", "Its harmonic force constants come from moving each atom by ±0.02 Å, in r²SCAN in a supercell of 224 atoms. HSE06's and PBEsol's are those, plus the method's own difference from r²SCAN in 63 atoms. Each supercell has one k-point, away from Γ, and a cutoff of 420 eV. The dipoles' long-range part has VASP's Born charges in PBEsol, and the electronic permittivity in r²SCAN from our DFT code. It's multiplied by 1.07 in HSE06 and 0.89 in PBEsol, as fitted to their distant force constants.", "Its third- and fourth-order constants were fitted to the forces in small, randomly shaken supercells, in r²SCAN and in PBEsol. HSE06 has no fit of its own. It takes r²SCAN's, with the third order multiplied by 0.97, the ratio of the two methods' cubic forces in one shaken supercell.", "The conductivity is the lattice's alone, with three-phonon, four-phonon and natural isotope scattering, and is a mean over directions unless one is named. Relaxation times were summed over a mesh of 4,761 wavevectors, except in the three lowest branches, which our own script summed over 6,000 distinct ones that crowd towards Γ. There the three- and four-phonon rates are interpolated, with the three-phonon ones near Γ calculated on meshes two and four times as fine. For longer waves than were calculated, both are taken to fall as the square of the frequency. What the full solution of the Boltzmann equation adds to the relaxation times' result was taken from a mesh of 729 wavevectors, and the tunnelling between branches was added."], "known_error": "This method missed our pass mark against measurements at 300 K. For 11 impurities that give few free carriers, r²SCAN's added thermal resistivity is typically off by a factor of 1.6, either way, where the mark was 1.5. The worst three are off by 2.5 to 3, and the conductivity itself typically by 22%. Of 21 pairs of their samples that differ clearly, 15 are in the right order. A twelfth impurity gave no result. No oxide is in that check. The change in the force constants is cut off beyond the nearest atoms, in every method alike. Against r²SCAN's own forces for a frozen sound wave, on ten dopants, that put the bonds' part of the scattering off by about 10% in the middle of the acoustic band, and by a typical factor of 1.5 (2.7 at worst) at the lowest frequencies tested, either way. Against published calculations of 12 defects, r²SCAN's added resistivity is within 40% for nine. For three shallow dopants it's about two to four times smaller than theirs, which we haven't explained."}, "results": {"r²SCAN": {"mean_conductivity_at_300_K_W_per_m_K": {"pure": 24.6, "1e17 per cm³": 24.6, "1e18 per cm³": 24.6, "1e19 per cm³": 24.2, "1e20 per cm³": 21.8, "1e21 per cm³": 15.8}, "defects_per_cm3_that_lower_it_by": {"a tenth": 7.9e+19, "half": "over 1e21"}, "with_1e20_defects_per_cm3": {"fall_at_300_K_percent": 12, "added_thermal_resistivity_at_300_K_m_K_per_kW": 5.4, "conductivity_at_300_K_with_part_of_the_scattering_W_per_m_K": {"the change of mass alone": 24.5, "the change of the bonds alone": 22.2}, "other_conductivities_W_per_m_K": {"across c, at 300 K": {"pure": 27.8, "with_defects": 24.1}, "along c, at 300 K": {"pure": 18.2, "with_defects": 17.1}, "at 200 K": {"pure": 43.5, "with_defects": 36.3}, "at 400 K": {"pure": 17.2, "with_defects": 15.7}, "at 600 K": {"pure": 10.6, "with_defects": 9.98}, "with boundaries that limit free paths to 20 nm, at 300 K": {"pure": 5.76, "with_defects": 5.2}, "with boundaries that limit free paths to 100 nm, at 300 K": {"pure": 10.4, "with_defects": 8.86}, "with boundaries that limit free paths to 1000 nm, at 300 K": {"pure": 17.0, "with_defects": 14.4}}, "below_which_half_of_the_heat_is_carried_by_relaxation_times_at_300_K": {"frequency_THz": {"pure": 1.7}, "free_path_nm": {"pure": 180}}, "mean_scattering_rates_of_phonons_at_300_K_per_ns": {"0.5 THz": {"by_the_defects": 0.004, "by_their_mass_alone": 0.00031, "by_their_bonds_alone": 0.0036, "in_the_pure_crystal": 1.8}, "1 THz": {"by_the_defects": 0.091, "by_their_mass_alone": 0.0052, "by_their_bonds_alone": 0.078, "in_the_pure_crystal": 8.0}, "1.5 THz": {"by_the_defects": 0.93, "by_their_mass_alone": 0.029, "by_their_bonds_alone": 0.73, "in_the_pure_crystal": 21}, "2 THz": {"by_the_defects": 7.4, "by_their_mass_alone": 0.098, "by_their_bonds_alone": 5.0, "in_the_pure_crystal": 37}, "3 THz": {"by_the_defects": 50, "by_their_mass_alone": 0.69, "by_their_bonds_alone": 45, "in_the_pure_crystal": 130}, "4 THz": {"by_the_defects": 41, "by_their_mass_alone": 1.4, "by_their_bonds_alone": 37, "in_the_pure_crystal": 170}}}, "lowest_resonance": {"frequency_THz": 2.5}, "the_guest's_neighbours": [{"to": "3 Zn", "distance_Å": 2.24, "stretching_constant_eV_per_Å2": 6.7}, {"to": "1 Ga", "distance_Å": 2.29, "stretching_constant_eV_per_Å2": 6.7}], "O's_neighbours_in_the_pure_crystal": [{"to": "1 Ga", "distance_Å": 1.97, "stretching_constant_eV_per_Å2": 5.3}, {"to": "3 Zn", "distance_Å": 2.0, "stretching_constant_eV_per_Å2": 4.9}], "principal_stiffnesses_against_moving_that_atom_alone_eV_per_Å2": {"S": [13.4, 14.5, 14.5], "O in the pure crystal": [13.2, 13.2, 13.5]}}, "HSE06": {"mean_conductivity_at_300_K_W_per_m_K": {"pure": 25.5, "1e17 per cm³": 25.5, "1e18 per cm³": 25.4, "1e19 per cm³": 25.0, "1e20 per cm³": 22.3, "1e21 per cm³": 16.2}, "defects_per_cm3_that_lower_it_by": {"a tenth": 7.3e+19, "half": "over 1e21"}, "with_1e20_defects_per_cm3": {"fall_at_300_K_percent": 12, "added_thermal_resistivity_at_300_K_m_K_per_kW": 5.5, "conductivity_at_300_K_with_part_of_the_scattering_W_per_m_K": {"the change of mass alone": 25.4, "the change of the bonds alone": 22.8}, "other_conductivities_W_per_m_K": {"across c, at 300 K": {"pure": 28.7, "with_defects": 24.6}, "along c, at 300 K": {"pure": 19.1, "with_defects": 17.8}, "at 200 K": {"pure": 44.8, "with_defects": 37.0}, "at 400 K": {"pure": 17.8, "with_defects": 16.1}, "at 600 K": {"pure": 11.0, "with_defects": 10.3}, "with boundaries that limit free paths to 20 nm, at 300 K": {"pure": 5.88, "with_defects": 5.27}, "with boundaries that limit free paths to 100 nm, at 300 K": {"pure": 10.7, "with_defects": 8.99}, "with boundaries that limit free paths to 1000 nm, at 300 K": {"pure": 17.4, "with_defects": 14.6}}, "below_which_half_of_the_heat_is_carried_by_relaxation_times_at_300_K": {"frequency_THz": {"pure": 1.7}, "free_path_nm": {"pure": 180}}, "mean_scattering_rates_of_phonons_at_300_K_per_ns": {"0.5 THz": {"by_the_defects": 0.0042, "by_their_mass_alone": 0.00029, "by_their_bonds_alone": 0.0038, "in_the_pure_crystal": 1.7}, "1 THz": {"by_the_defects": 0.089, "by_their_mass_alone": 0.0048, "by_their_bonds_alone": 0.078, "in_the_pure_crystal": 8.2}, "1.5 THz": {"by_the_defects": 0.85, "by_their_mass_alone": 0.026, "by_their_bonds_alone": 0.69, "in_the_pure_crystal": 20}, "2 THz": {"by_the_defects": 5.7, "by_their_mass_alone": 0.081, "by_their_bonds_alone": 4.1, "in_the_pure_crystal": 35}, "3 THz": {"by_the_defects": 50, "by_their_mass_alone": 0.45, "by_their_bonds_alone": 47, "in_the_pure_crystal": 120}, "4 THz": {"by_the_defects": 45, "by_their_mass_alone": 1.5, "by_their_bonds_alone": 40, "in_the_pure_crystal": 170}}}, "lowest_resonance": {"frequency_THz": 2.6}, "the_guest's_neighbours": [{"to": "3 Zn", "distance_Å": 2.23, "stretching_constant_eV_per_Å2": 7.5}, {"to": "1 Ga", "distance_Å": 2.28, "stretching_constant_eV_per_Å2": 7.1}], "O's_neighbours_in_the_pure_crystal": [{"to": "1 Ga", "distance_Å": 1.97, "stretching_constant_eV_per_Å2": 4.7}, {"to": "3 Zn", "distance_Å": 2.0, "stretching_constant_eV_per_Å2": 4.9}], "principal_stiffnesses_against_moving_that_atom_alone_eV_per_Å2": {"S": [13.3, 14.7, 14.8], "O in the pure crystal": [13.5, 13.5, 13.7]}}, "PBEsol": {"mean_conductivity_at_300_K_W_per_m_K": {"pure": 23.3, "1e17 per cm³": 23.3, "1e18 per cm³": 23.3, "1e19 per cm³": 22.9, "1e20 per cm³": 20.6, "1e21 per cm³": 15.0}, "defects_per_cm3_that_lower_it_by": {"a tenth": 7.9e+19, "half": "over 1e21"}, "with_1e20_defects_per_cm3": {"fall_at_300_K_percent": 12, "added_thermal_resistivity_at_300_K_m_K_per_kW": 5.7, "conductivity_at_300_K_with_part_of_the_scattering_W_per_m_K": {"the change of mass alone": 23.2, "the change of the bonds alone": 21.0}, "other_conductivities_W_per_m_K": {"across c, at 300 K": {"pure": 26.2, "with_defects": 22.7}, "along c, at 300 K": {"pure": 17.5, "with_defects": 16.4}, "at 200 K": {"pure": 41.0, "with_defects": 34.2}, "at 400 K": {"pure": 16.3, "with_defects": 14.8}, "at 600 K": {"pure": 10.2, "with_defects": 9.56}, "with boundaries that limit free paths to 20 nm, at 300 K": {"pure": 5.48, "with_defects": 4.94}, "with boundaries that limit free paths to 100 nm, at 300 K": {"pure": 9.81, "with_defects": 8.36}, "with boundaries that limit free paths to 1000 nm, at 300 K": {"pure": 16.0, "with_defects": 13.6}}, "below_which_half_of_the_heat_is_carried_by_relaxation_times_at_300_K": {"frequency_THz": {"pure": 1.6}, "free_path_nm": {"pure": 190}}, "mean_scattering_rates_of_phonons_at_300_K_per_ns": {"0.5 THz": {"by_the_defects": 0.0047, "by_their_mass_alone": 0.00034, "by_their_bonds_alone": 0.0042, "in_the_pure_crystal": 1.9}, "1 THz": {"by_the_defects": 0.11, "by_their_mass_alone": 0.0057, "by_their_bonds_alone": 0.094, "in_the_pure_crystal": 8.4}, "1.5 THz": {"by_the_defects": 1.1, "by_their_mass_alone": 0.031, "by_their_bonds_alone": 0.85, "in_the_pure_crystal": 22}, "2 THz": {"by_the_defects": 11, "by_their_mass_alone": 0.11, "by_their_bonds_alone": 6.9, "in_the_pure_crystal": 40}, "3 THz": {"by_the_defects": 54, "by_their_mass_alone": 1.1, "by_their_bonds_alone": 47, "in_the_pure_crystal": 120}, "4 THz": {"by_the_defects": 43, "by_their_mass_alone": 1.5, "by_their_bonds_alone": 40, "in_the_pure_crystal": 190}}}, "lowest_resonance": {"frequency_THz": 2.4}, "the_guest's_neighbours": [{"to": "3 Zn", "distance_Å": 2.22, "stretching_constant_eV_per_Å2": 7.1}, {"to": "1 Ga", "distance_Å": 2.28, "stretching_constant_eV_per_Å2": 6.9}], "O's_neighbours_in_the_pure_crystal": [{"to": "1 Ga", "distance_Å": 1.97, "stretching_constant_eV_per_Å2": 4.8}, {"to": "3 Zn", "distance_Å": 2.0, "stretching_constant_eV_per_Å2": 4.7}], "principal_stiffnesses_against_moving_that_atom_alone_eV_per_Å2": {"S": [12.4, 13.8, 13.8], "O in the pure crystal": [12.5, 12.5, 12.8]}}}, "agreement": "At 300 K, 1e20 of these defects per cm³ lower the mean conductivity by 12% in r²SCAN, 12% in HSE06 and 12% in PBEsol. So the methods agree closely on the added resistivity, whose largest value is 1.06 times the smallest. Beside that of the O that it replaces, the guest's mean stiffness is 6% higher in r²SCAN, 5% higher in HSE06 and 6% higher in PBEsol. In every method the change of the bonds alone scatters more than that of mass. The lowest resonance is at 2.5 THz in r²SCAN, 2.6 THz in HSE06 and 2.4 THz in PBEsol.", "structure": {"host": {"cell_in_Å": {"r²SCAN": {"a": 3.317, "c": 25.809}, "HSE06": {"a": 3.313, "c": 25.837}, "PBEsol": {"a": 3.317, "c": 25.791}}, "sites_in_r²SCAN": [["Zn", "3a", 0.0, 0.0, -0.0004], ["In", "3a", 0.0, 0.0, 0.2153], ["Ga", "3a", 0.0, 0.0, 0.4313], ["O", "3a", 0.0, 0.0, 0.0973], ["O", "3a", 0.0, 0.0, 0.3548], ["O", "3a", 0.0, 0.0, 0.507], ["O", "3a", 0.0, 0.0, 0.9232]], "starting_structure": "a calculated one from the Materials Project"}, "the_guest's_place_in_r²SCAN_as_fractions_of_the_cell": [0.0, 0.0, 0.347], "nearby_atoms_in_r²SCAN_in_Å_from_the_guest_with_x_along_a_and_y_in_the_plane_of_a_and_b": [["S", 0.0, 0.0, 0.0], ["Zn", -1.9, 1.1, -0.48], ["Zn", 0.0, -2.19, -0.48], ["Zn", 1.9, 1.1, -0.48], ["Ga", 0.0, 0.0, 2.29], ["O", -1.68, 0.97, 2.25], ["O", 0.0, -1.94, 2.25], ["O", 1.68, 0.97, 2.25], ["O", -1.71, 0.99, -2.42], ["O", 0.0, -1.98, -2.42], ["O", 1.71, 0.99, -2.42], ["In", 0.0, 0.0, -3.39], ["O", 1.68, -2.94, 0.21], ["O", 1.7, 2.92, 0.21], ["O", -1.7, 2.92, 0.21], ["O", 3.38, 0.02, 0.21], ["O", -3.38, 0.02, 0.21], ["O", -1.68, -2.94, 0.21]]}, "notes": {"on all the methods": ["These values are for this defect alone, spread at random, with no clusters or precipitates. The higher concentrations may be far more than the crystal can dissolve.", "In r²SCAN the defect has less symmetry in the small supercell than in the large one. So where HSE06 and PBEsol split neighbours or stiffnesses that are alike in r²SCAN, that's probably their small supercell's doing.", "Spin–orbit coupling is left out.", "In r²SCAN, the added resistivity at 1e20 per cm³ changes by 0.18% without the finest mesh of wavevectors, by relaxation times, and by 12% if the second neighbours' own force constants come from the strain alone.", "The real material's atoms are disordered, which scatters phonons strongly. This ordered model conducts much better, so a defect lowers its conductivity by a larger share.", "The pure crystal's own force constants and scattering rates were calculated once beforehand, in 1,491 core-hours, which the runs below leave out."]}, "run_times": ["r²SCAN relaxation in VASP (63 atoms): 743 s on 16 vCPUs (Intel Xeon).", "r²SCAN force constants in VASP, 3 runs (63 atoms): 688 to 3,014 s each on 16 vCPUs (AMD EPYC).", "the change in the force constants, and the supercell's stability, 4 runs: 1 to 2 s each on 4 vCPUs (AMD EPYC, Intel Xeon).", "r²SCAN relaxation in VASP (175 atoms): 1,532 s on 32 vCPUs (Intel Xeon).", "r²SCAN force constants in VASP, 3 runs (175 atoms): 2,035 to 2,750 s each on 32 vCPUs (AMD EPYC, Intel Xeon).", "the T-matrix, and the Boltzmann equation in phono3py, 3 runs: 201 to 282 s each on 16 vCPUs (AMD EPYC, Intel Xeon).", "the scattering's phase shifts, for any resonances, 3 runs: 69 to 78 s each on 16 vCPUs (Intel Xeon).", "HSE06 relaxation in VASP (63 atoms): 1,421 s on 16 vCPUs (AMD EPYC).", "HSE06 force constants in VASP, 4 runs (63 atoms): 1,486 to 2,584 s each on 16 vCPUs (AMD EPYC).", "PBEsol relaxation in VASP (63 atoms): 116 s on 16 vCPUs (Intel Xeon).", "PBEsol force constants in VASP (63 atoms): 1,221 s on 16 vCPUs (AMD EPYC)."]}